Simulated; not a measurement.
{"formula": "NaGa2PaBr8", "space_group": "P2/m", "property": "relaxed structure and formation energy", "method": {"name": "r²SCAN+rVV10", "program": "dft", "known_error": "On compounds of Pa to Cm in our tests, with or without rVV10, it missed over 50 measured formation enthalpies by 0.07 to 0.08 eV per atom and 147 volumes by 2.2% on average. Its competing phases and elements may have used any of our builds. Put on one zero, their energies agreed within 0.13 meV per atom in nine of ten, but about one magnetic run in fifty ended in another state."}, "notes": ["The values with spin–orbit coupling rest on a further run, with no atom moved. All the others leave it out. With Pa to Cm we haven't tested the coupling's effect on the formation energy against measurement, and it can differ much between functionals and between programs.", "The hull is built from a list of measured and predicted phases of these elements, in the same method. Most of those were relaxed by a learned potential and then loosely by DFT, which in a few left the potential's cell as it was.", "In our tests the cohesive energies of Th to Cm missed by up to 1 eV per atom.", "A label such as Br1 counts that element's sites, in the structure's order.", "Our list of phases has no other structure of this formula, so none was compared.", "Few compounds of Pa have been made, so a missing competing phase is likelier than usual.", "Protactinium has no stable isotope, so this crystal is radioactive.", "Where empty 5f levels set the gap, that in r²SCAN+rVV10 can be far narrower than a hybrid functional's, and we haven't tested it against measurement.", "With spin–orbit coupling a gap in r²SCAN+rVV10 is usually too narrow, so it needn't be nearer the real one than the gap without."], "caution": "Some of these results are doubtful; see the notes after them.", "structure": {"cell": {"a": 6.723, "b": 8.506, "c": 7.112, "beta": 91.56}, "sites": [["Na", "1a", 0, 0, 0], ["Ga", "2l", 0.5, 0.2267, 0.5], ["Pa", "1b", 0, 0.5, 0], ["Br", "2m", 0.258, 0, 0.3422], ["Br", "2n", 0.2064, 0.5, 0.3274], ["Br", "4o", 0.2438, 0.2704, 0.8657]], "relaxed_in": "r²SCAN+rVV10", "before_relaxation": {"source": "a calculated one from the Alexandria database", "space_group": "P2/m", "cell": {"a": 7.032, "b": 8.948, "c": 7.317, "beta": 93.26}, "sites": [["Na", "1a", 0, 0, 0], ["Ga", "2l", 0.5, 0.2212, 0.5], ["Pa", "1b", 0, 0.5, 0], ["Br", "2m", 0.2737, 0, 0.3278], ["Br", "2n", 0.2175, 0.5, 0.316], ["Br", "4o", 0.2241, 0.2803, 0.8626]]}}, "values": {"formation_energy_eV_per_atom": -1.222, "energy_above_hull_meV_per_atom": 111, "cohesive_energy_eV_per_atom": 3.38, "band_gap_eV": 0.64, "gap_is_direct": true, "least_direct_gap_eV": 0.64, "density_g_per_cm3": 4.22, "volume_Å3_per_atom": 33.88, "magnetic_order": "none", "formation_energy_with_spin_orbit_eV_per_atom": -1.227, "band_gap_with_spin_orbit_eV": 0.51, "least_direct_gap_with_spin_orbit_eV": 0.51, "dimensions_of_bonding": 2, "is_polar": false, "nearest_neighbours_Å": {"Pa–Br": 2.68, "Ga–Br": 2.74, "Na–Br": 2.95}, "neighbours": {"Na": "6 Br (2 at 2.95 and 4 at 3.00 Å) [NaBr₆ octahedron, angles 80 to 100°]", "Ga": "6 Br (2 at 2.74, 2 at 3.18 and 2 at 3.27 Å, the nearest two 91° apart)", "Pa": "6 Br (2 at 2.68 and 4 at 2.74 Å) [PaBr₆ octahedron]", "Br1": "2 Ga at 2.74 Å and 1 Na at 2.95 Å", "Br2": "1 Pa at 2.68 Å and 2 Ga at 3.27 Å", "Br3": "1 Pa at 2.74 Å, 1 Na at 3.00 Å and 1 Ga at 3.18 Å"}, "shortest_distances_of_other_pairs_Å": {"Ga–Ga": 3.86}, "lowest_mixture_of_other_formulas": [{"formula": "NaGaBr3", "space_group": "P2_1/m", "share_of_atoms": 0.417, "formation_energy_eV_per_atom": -1.26, "structure_is_by_analogy": true}, {"formula": "PaBr4", "space_group": "I4_1/a", "share_of_atoms": 0.417, "formation_energy_eV_per_atom": -1.688, "structure_is_by_analogy": true}, {"formula": "GaBr2", "space_group": "C2/m", "share_of_atoms": 0.125, "formation_energy_eV_per_atom": -0.838, "structure_is_from": "Alexandria"}, {"formula": "Ga", "share_of_atoms": 0.042}], "energy_above_that_mixture_meV_per_atom": 111}, "notes_on_the_results": {"notes": ["DFT reaches this structure both by itself and after a learned potential has taken the relaxation's first steps. No distortion of lower symmetry was looked for, except any that an order of spins or orbitals brings, so the crystal may be unstable against one.", "With a gap as narrow as this crystal's, r²SCAN+rVV10 can put the wrong valley lowest, as it does in Ge.", "Through its 6 Br, Na shares edges with 2 Pa, and corners with 8 Ga. Through its 6 Br, Ga shares edges with 2 Ga, and corners with 4 Na and 4 Pa. Through its 6 Br, Pa shares edges with 2 Na, and corners with 8 Ga.", "The strongest bonds, judged by their lengths, form layers, and the shortest contact between those is Ga–Br at 3.18 Å.", "The formation energy is relative to bcc Na, α-Ga, tetragonal Pa and solid Br₂.", "The PaBr₄ in the mixture lies 4 meV per atom below a measured form, which is in space group I4_1/amd (COD 1527192).", "No moments survive from a start with parallel spins.", "The band gap is direct, at the zone-boundary point k = (0.5, 0, 0). The conduction bands are as low at the zone-boundary point k = (0.5, 0, −0.5), to within 0.01 eV. Here k is in the reciprocal axes of the conventional cell.", "Spin–orbit coupling changes the gap by at most a third, and on average narrows the direct gaps by under a third of the least one, so the bands are taken not to be inverted by it."]}, "run_times": {"relaxation_and_ground_state": ["The learned potential PET-MAD, first guess at the structure, which DFT may not use (12 atoms): 12 s on 4 vCPUs (AMD EPYC).", "r²SCAN+rVV10 single point, 3 runs (12 atoms): from 13 s (36 k-points) to 45 s (24 k-points, spin-polarised) on 4 vCPUs (Intel Xeon), summing to 89 s.", "r²SCAN+rVV10 single point, 2 runs (12 atoms, 128 k-points): 8 s each on 16 vCPUs (Intel Xeon).", "r²SCAN+rVV10 relaxation, 4 runs (12 atoms): from 9 s (24 k-points, 7 steps) to 28 s (48 k-points, 10 steps) on 16 vCPUs (Intel Xeon), summing to 65 s.", "r²SCAN+rVV10 single point with band energies, 3 runs (12 atoms, 60 k-points): from 13 s (bands at 56 k-points) to 15 s (bands at 129 k-points) on 16 vCPUs (Intel Xeon), summing to 41 s.", "r²SCAN+rVV10+SOC single point with band energies, 2 runs (12 atoms, 36 k-points): 9 s (with a search for the band edges over many further k-points) and 15 s (bands at 13 k-points) on 16 vCPUs.", "Together these used 46 vCPU-minutes."]}}